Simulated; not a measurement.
{"material": "amorphous SiO₂/largely crystalline HfO₂ with an oxide layer of 75% Ge and 25% Sc", "family": "dipole layers between amorphous silica and largely crystalline hafnia", "design": {"dopant": "Ge", "codopant": "Sc", "share": 25}, "added_cations_1e14_per_cm2": {"Ge": 5.44, "Sc": 1.81}, "method": "Learned potentials made this structure. NEP89 quenched the two films, and PET-MAD relaxed them, and then, with every mass set to 25 u, melted the middle of the stack at 5000 K, held it at 3200 K for 4.5 ps, cooled it to 1400 K in 9 ps and then to 100 K, and relaxed it. r²SCAN at 500 eV (PAW, Γ point, dipole correction) then relaxed it for up to 12 steps, towards 0.12 eV/Å. Atoms tagged 0 stayed where the potentials put them, and those tagged 2 moved as one body. The undoped stacks' and crystalline oxides' values were calculated beforehand in the DFT code, with the same PAW files. A threshold shift is the vacuum step of a blank, which is the same stack with a layer of HfO₂, less this stack's.", "check_against_measurements": "This method missed its check: for six elements, differences between mean shifts were 0.32 V off, where 0.25 was allowed and predicting no change gives 0.44. That supports a large change's direction, and not its size. The other quantities are unchecked. No measured shift was compared for Ge. Measured with Sc alone, in other stacks: −0.05 V for a whole film of its oxide, with fixed charge taken out (Adachi et al., ECS Transactions 11(4), 157, 2007).", "limits": "There is no silicon channel, gate metal or fixed charge, and the layer was put at the interface by hand. The potentials have no explicit long-range electrostatics. PET-MAD's energies favour large dipoles more than r²SCAN's do, so it probably exaggerates differences between layers. The slab's free faces can set its gap. The melt's height is fixed by an assumed volume for each oxide, which the added thickness mostly repeats.", "note": "This is one small glass. Its step scatters from glass to glass by 0.6 to 1.2 V, depending on the layer, so only the mean of many is a prediction. A state's shares are as the DFT code divides it among the atoms, and another division would give other shares.", "zero_of_the_shifts": "The blank only adds HfO₂ to HfO₂, which should shift nothing, yet its vacuum step lies 0.26 ± 0.05 V from that of the stack with no layer, for an unknown cause. So the zero of these shifts is unsure by about that much, and those from the blank were mostly more negative than the measured ones. This layer's mean shift is negative from the blank and positive from the stack with no layer, so the calculation doesn't show which way it moves a threshold.", "threshold_shift_of_all_cells_V": {"mean": -0.176, "standard_error": 0.079, "cells": 125, "mean_from_the_stack_with_no_layer": 0.093}, "r2SCAN": {"vacuum_step_hafnia_less_silica_eV": -1.673, "slab_gap_eV": 3.7, "highest_filled_state_shares": {"O": 0.95, "Si": 0.04, "Hf": 0.0, "Sc": 0.01, "Ge": 0.0}, "lowest_empty_state_shares": {"O": 0.39, "Si": 0.0, "Hf": 0.61, "Sc": 0.0, "Ge": 0.0}, "threshold_shift_V": 0.707, "largest_force_left_eV_per_angstrom": 0.113, "dopants": {"Ge": {"effective_coordination_number": 3.99, "oxygen_bond_angstrom": 1.751, "share_of_its_oxygens_on_Si": 0.45, "share_of_its_oxygens_on_Hf": 0.35}, "Sc": {"effective_coordination_number": 4.7, "oxygen_bond_angstrom": 2.079, "share_of_its_oxygens_on_Si": 0.55, "share_of_its_oxygens_on_Hf": 0.45}}, "Si_O_Si_bridges": 41, "oxygens_on_one_Si": 14, "O_O_bonds": 0}, "HSE06_on_that_structure": {"vacuum_step_hafnia_less_silica_eV": -1.782, "slab_gap_eV": 4.765}, "structure_from_the_learned_potentials": {"cell_angstrom": [10.5, 10.5, 29.0], "elements": "O Si Si Si O O O Si O O O O O O O Si O O Si Si O O Si O O Si O O Si O Si O Si O Si O O O Si O O O O O Si Si O O O Si O O O O Si O O Si O O O O O Si O Si O Si Si Si O O O O Hf O O O Hf Hf O Hf O Hf Hf O O Hf O O O O Hf O O O O Hf Hf O O O Hf O O Hf O O O O Hf O Hf Hf O O Hf Hf Hf O O O O O O O O O Hf O O Hf Hf Hf Hf O O O O Hf O O O O Sc Ge Ge O O Ge O O O O O Ge O O Sc O O Ge O O Ge O O", "tags": "00010101100101010011101101110001011110000001000010010101011110101100010112121211111222221212111212222222112122211212121121221211112122121122211111111111111111111111111", "positions_angstrom": [[7.743, 0.365, 5.547], [9.655, 6.299, 8.165], [7.18, 1.645, 6.422], [8.382, 6.448, 11.008], [1.966, 5.513, 5.749], [2.449, 3.26, 9.688], [10.245, 7.582, 7.38], [2.712, 9.488, 10.257], [1.094, 1.587, 11.312], [6.762, 8.245, 5.352], [7.498, 1.3, 8.0], [1.231, 9.442, 10.971], [8.402, 5.485, 7.515], [4.367, 9.483, 14.985], [0.429, 5.288, 8.087], [5.353, 2.566, 13.296], [3.124, 0.401, 6.773], [3.268, 7.054, 7.511], [8.888, 8.962, 13.037], [9.482, 3.461, 11.272], [6.784, 6.438, 10.917], [9.973, 4.476, 5.795], [5.389, 5.59, 10.861], [4.501, 6.092, 12.142], [5.882, 6.712, 7.34], [1.075, 5.093, 12.875], [8.821, 7.673, 12.014], [7.225, 0.038, 10.146], [1.796, 0.036, 7.643], [5.55, 1.588, 6.222], [4.544, 6.226, 8.098], [3.373, 8.156, 10.916], [3.195, 3.532, 8.19], [9.186, 6.771, 9.624], [7.5, 4.016, 14.887], [6.413, 3.748, 13.692], [2.102, 4.343, 13.901], [1.057, 1.199, 8.538], [6.973, 10.341, 8.549], [4.412, 6.795, 5.213], [4.245, 4.676, 7.715], [9.366, 8.758, 5.361], [4.045, 2.17, 8.298], [5.398, 4.026, 10.499], [7.913, 9.271, 5.941], [8.308, 4.665, 6.118], [7.144, 5.593, 5.314], [2.264, 9.379, 8.689], [9.173, 0.504, 16.397], [2.872, 6.86, 5.933], [5.365, 10.351, 8.191], [4.629, 6.369, 9.644], [7.734, 9.245, 7.59], [3.537, 0.354, 10.512], [6.051, 6.814, 5.728], [10.236, 3.142, 9.845], [7.751, 3.126, 6.092], [7.486, 0.851, 11.581], [4.84, 1.84, 14.623], [2.84, 7.717, 13.485], [1.914, 5.959, 11.788], [1.903, 3.441, 7.178], [8.66, 4.852, 11.271], [0.908, 4.65, 6.655], [0.153, 3.861, 12.338], [3.164, 7.013, 12.058], [0.64, 10.018, 6.672], [0.274, 8.526, 6.181], [4.538, 0.976, 7.34], [1.084, 2.234, 9.811], [1.712, 7.989, 5.543], [8.574, 2.096, 11.548], [0.729, 5.63, 18.203], [2.194, 5.726, 21.966], [10.1, 2.24, 19.569], [10.168, 2.231, 21.759], [8.798, 8.47, 14.568], [2.195, 9.227, 21.969], [5.074, 2.145, 19.699], [4.758, 5.582, 19.646], [6.132, 3.993, 20.105], [9.851, 5.685, 19.665], [0.636, 9.391, 18.013], [3.661, 9.225, 23.366], [6.325, 0.482, 22.264], [7.44, 2.233, 21.967], [4.913, 5.731, 21.782], [6.325, 7.48, 22.265], [8.583, 2.784, 14.735], [4.956, 0.479, 23.739], [8.611, 8.908, 17.834], [7.771, 3.982, 23.783], [9.87, 9.299, 19.626], [6.054, 5.77, 18.196], [0.844, 3.992, 20.144], [7.438, 9.232, 21.969], [1.687, 9.042, 15.8], [3.661, 2.225, 23.366], [8.918, 2.23, 23.347], [10.21, 7.481, 23.714], [7.77, 0.483, 23.782], [10.166, 5.73, 21.759], [3.66, 5.725, 23.364], [4.912, 9.231, 21.783], [0.763, 7.55, 19.9], [2.199, 0.321, 18.28], [2.513, 7.475, 23.783], [8.657, 7.527, 20.032], [2.513, 3.976, 23.782], [4.956, 7.477, 23.74], [1.081, 0.476, 22.247], [1.252, 2.189, 18.302], [1.619, 7.493, 18.006], [1.081, 3.975, 22.244], [3.111, 8.862, 18.62], [2.512, 0.475, 23.787], [7.404, 4.032, 18.234], [8.918, 5.729, 23.347], [2.087, 4.144, 18.415], [3.625, 0.674, 19.667], [10.211, 3.977, 23.715], [8.831, 3.898, 19.826], [10.208, 0.48, 23.715], [4.956, 3.979, 23.74], [5.762, 7.477, 20.102], [4.914, 2.232, 21.783], [6.084, 0.404, 20.212], [3.625, 0.838, 16.983], [4.787, 9.372, 19.673], [6.465, 0.37, 16.122], [2.196, 2.224, 21.968], [7.311, 7.441, 18.556], [1.08, 7.476, 22.244], [8.917, 9.23, 23.347], [7.516, 0.272, 17.735], [7.44, 5.731, 21.968], [3.129, 6.14, 18.617], [9.14, 2.78, 17.648], [7.771, 7.48, 23.781], [6.325, 3.981, 22.265], [10.166, 9.23, 21.759], [8.854, 0.579, 19.411], [0.825, 0.398, 20.113], [10.262, 9.904, 13.167], [4.326, 2.258, 10.75], [2.748, 9.183, 14.418], [1.079, 0.088, 12.24], [0.769, 1.992, 15.428], [6.076, 1.557, 12.093], [4.801, 0.507, 15.717], [8.521, 5.822, 18.107], [4.023, 2.931, 12.49], [10.461, 7.174, 16.373], [2.702, 3.875, 16.569], [6.862, 3.93, 16.346], [9.881, 5.952, 15.237], [0.194, 6.186, 13.706], [3.74, 3.719, 19.448], [10.052, 9.147, 15.956], [0.023, 4.409, 15.864], [6.515, 2.091, 18.325], [1.534, 3.597, 15.342], [7.829, 10.129, 12.577], [8.238, 5.489, 14.786], [9.601, 2.192, 16.018], [6.149, 9.199, 18.222], [2.367, 0.098, 13.417]]}, "structure_after_r2SCAN": {"cell_angstrom": [10.5, 10.5, 29.0], "elements": "O Si Si Si O O O Si O O O O O O O Si O O Si Si O O Si O O Si O O Si O Si O Si O Si O O O Si O O O O O Si Si O O O Si O O O O Si O O Si O O O O O Si O Si O Si Si Si O O O O Hf O O O Hf Hf O Hf O Hf Hf O O Hf O O O O Hf O O O O Hf Hf O O O Hf O O Hf O O O O Hf O Hf Hf O O Hf Hf Hf O O O O O O O O O Hf O O Hf Hf Hf Hf O O O O Hf O O O O Sc Ge Ge O O Ge O O O O O Ge O O Sc O O Ge O O Ge O O", "tags": "00010101100101010011101101110001011110000001000010010101011110101100010112121211111222221212111212222222112122211212121121221211112122121122211111111111111111111111111", "positions_angstrom": [[7.743, 0.365, 5.547], [9.655, 6.299, 8.165], [7.18, 1.645, 6.422], [8.359, 6.347, 11.012], [1.966, 5.513, 5.749], [2.432, 3.244, 9.687], [10.245, 7.582, 7.38], [2.659, 9.435, 10.26], [1.144, 1.565, 11.3], [6.762, 8.245, 5.352], [7.498, 1.3, 8.0], [1.144, 9.442, 10.898], [8.402, 5.485, 7.515], [4.343, 9.2, 14.74], [0.429, 5.288, 8.087], [5.414, 2.312, 13.318], [3.124, 0.401, 6.773], [3.268, 7.054, 7.511], [8.912, 8.828, 13.042], [9.434, 3.343, 11.254], [6.755, 6.326, 11.007], [9.973, 4.476, 5.795], [5.318, 5.561, 10.896], [4.408, 6.078, 12.16], [5.882, 6.712, 7.34], [1.052, 4.854, 12.887], [8.839, 7.546, 12.018], [7.263, -0.062, 10.133], [1.796, 0.036, 7.643], [5.55, 1.588, 6.222], [4.544, 6.226, 8.098], [3.212, 8.056, 10.931], [3.195, 3.532, 8.19], [9.149, 6.714, 9.63], [7.55, 3.586, 14.932], [6.489, 3.481, 13.702], [2.083, 4.049, 13.874], [1.057, 1.199, 8.538], [6.973, 10.341, 8.549], [4.412, 6.795, 5.213], [4.245, 4.676, 7.715], [9.366, 8.758, 5.361], [4.045, 2.17, 8.298], [5.253, 3.994, 10.548], [7.913, 9.271, 5.941], [8.308, 4.665, 6.118], [7.144, 5.593, 5.314], [2.264, 9.379, 8.689], [9.204, -0.004, 16.446], [2.872, 6.86, 5.933], [5.365, 10.351, 8.191], [4.649, 6.374, 9.647], [7.734, 9.245, 7.59], [3.524, 0.268, 10.535], [6.051, 6.814, 5.728], [10.206, 3.083, 9.83], [7.751, 3.126, 6.092], [7.495, 0.702, 11.58], [5.057, 1.521, 14.658], [2.548, 7.604, 13.477], [1.852, 5.761, 11.805], [1.903, 3.441, 7.178], [8.646, 4.748, 11.249], [0.908, 4.65, 6.655], [0.081, 3.664, 12.361], [3.017, 6.913, 12.069], [0.64, 10.018, 6.672], [0.274, 8.526, 6.181], [4.538, 0.976, 7.34], [1.076, 2.217, 9.805], [1.712, 7.989, 5.543], [8.569, 1.958, 11.523], [0.699, 4.925, 18.207], [2.138, 5.019, 21.94], [10.117, 1.54, 19.53], [10.111, 1.524, 21.733], [8.883, 8.258, 14.547], [2.139, 8.52, 21.943], [5.037, 1.429, 19.639], [4.751, 4.876, 19.629], [6.097, 3.282, 20.088], [9.813, 4.974, 19.651], [0.648, 8.689, 18.032], [3.604, 8.518, 23.34], [6.269, -0.225, 22.238], [7.384, 1.526, 21.941], [4.856, 5.024, 21.756], [6.269, 6.773, 22.239], [8.6, 2.332, 14.72], [4.899, -0.228, 23.713], [8.615, 8.269, 17.793], [7.714, 3.275, 23.757], [9.859, 8.669, 19.609], [6.054, 5.093, 18.204], [0.834, 3.266, 20.106], [7.381, 8.525, 21.943], [1.675, 9.162, 15.827], [3.604, 1.518, 23.34], [8.861, 1.524, 23.321], [10.153, 6.774, 23.688], [7.713, -0.224, 23.756], [10.11, 5.023, 21.733], [3.603, 5.018, 23.338], [4.856, 8.524, 21.757], [0.752, 6.855, 19.948], [2.254, -0.378, 17.969], [2.456, 6.768, 23.757], [8.639, 6.861, 19.998], [2.456, 3.269, 23.756], [4.9, 6.77, 23.714], [1.024, -0.231, 22.221], [1.273, 1.457, 18.23], [1.601, 6.774, 18.121], [1.024, 3.268, 22.218], [3.133, 8.17, 18.473], [2.456, -0.232, 23.761], [7.396, 3.362, 18.242], [8.861, 5.022, 23.321], [2.072, 3.426, 18.36], [3.601, -0.035, 19.498], [10.154, 3.27, 23.689], [8.802, 3.213, 19.844], [10.152, -0.227, 23.689], [4.9, 3.272, 23.714], [5.74, 6.79, 20.076], [4.857, 1.525, 21.757], [6.038, -0.297, 20.184], [3.795, 0.344, 16.926], [4.75, 8.681, 19.624], [6.542, -0.271, 16.034], [2.139, 1.517, 21.942], [7.308, 6.774, 18.531], [1.024, 6.77, 22.218], [8.86, 8.523, 23.321], [7.484, -0.401, 17.708], [7.383, 5.024, 21.942], [3.098, 5.43, 18.669], [9.22, 2.266, 17.632], [7.714, 6.773, 23.755], [6.269, 3.274, 22.239], [10.109, 8.523, 21.733], [8.817, -0.075, 19.366], [0.755, -0.273, 20.105], [10.254, 9.804, 13.123], [4.234, 2.201, 10.8], [2.649, 9.113, 14.353], [1.032, 0.049, 12.2], [0.745, 1.537, 15.289], [6.079, 1.392, 12.054], [4.927, 0.092, 15.607], [8.522, 5.161, 18.087], [4.047, 2.715, 12.612], [10.653, 6.69, 16.386], [2.689, 3.28, 16.498], [6.877, 3.35, 16.357], [9.948, 5.482, 15.292], [0.156, 5.891, 13.758], [3.739, 3.01, 19.355], [10.091, 8.678, 16.041], [0.072, 3.934, 15.831], [6.524, 1.41, 18.291], [1.537, 3.127, 15.23], [7.825, 9.981, 12.584], [8.273, 5.072, 14.957], [9.607, 1.668, 15.985], [6.132, 8.53, 18.189], [2.351, 0.025, 13.341]]}, "run_times": ["melt and quench of 2 cells with the learned potential PET-MAD, 64 runs (167 atoms): 2,068 to 11,118 s each on 4 vCPUs (AMD EPYC, Intel Xeon).", "r²SCAN relaxation, 128 runs (167 atoms): 99 to 1,210 s each on 16 vCPUs (AMD EPYC, Intel Xeon).", "HSE06 single point, 4 runs (167 atoms): 429 to 736 s each on 16 vCPUs (AMD EPYC)."]}